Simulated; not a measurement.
{"formula": "SrCu2O3", "space_group": "Cmmm", "property": "shifts of the vibrations at Γ with pressure", "method": {"name": "harmonic modes at Γ, from force constants by displacements in r²SCAN, in cells with 2% less and more volume, with the shape and atoms relaxed, in the same magnetic order", "program": "The DFT code, with our own scripts for the modes and their slopes", "known_error": "We haven't tested a magnet's slopes against measurement, but in 14 insulators without moments, half of 62 measured slopes, all under 10 cm⁻¹ per GPa, were met within 0.4."}, "notes": ["A Grüneisen parameter is −d ln ν/d ln V, and a slope is that times the frequency over the bulk modulus, both at zero pressure and 0 K.", "In our tests, two codes' Grüneisen parameters differed by up to 0.15 for lines above 170 cm⁻¹, and mostly by up to 0.4 for those from 90 to 150, and none under 90 was compared. For a line near 90 cm⁻¹ that pressure softens fast, they were −5.9 and −4.4.", "Polar modes are taken at their transverse frequencies.", "The magnetic order lowers the symmetry, and so splits some lines. Their means are given.", "The remaining notes are on the crystal's structure and ground state.", "The measured crystal that matches it was made under high pressure, and may be only metastable at normal pressure.", "r²SCAN can choose the wrong magnetic order, or give one to a crystal that really has none."], "caution": "The crystal's structure or ground state is in some doubt; see the notes after the results.", "structure": {"cell": {"a": 3.92, "b": 11.526, "c": 3.504}, "sites": [["Sr", "2a", 0, 0, 0], ["Cu", "4j", 0, 0.3347, 0.5], ["O", "2c", 0.5, 0, 0.5], ["O", "4j", 0, 0.1703, 0.5]], "relaxed_in": "r²SCAN", "starting_structure": "a measured one from the Crystallography Open Database"}, "values": {"highest_mode_slope_cm-1_per_GPa": 4.0, "highest_mode_gruneisen_parameter": 0.6, "least_gruneisen_parameter_of_modes_from_50_cm-1": -0.5, "modes": [{"frequency_cm-1": 123, "symmetry": "B1u", "allowed_in": "infrared", "gruneisen_parameter": 2.5, "slope_cm-1_per_GPa": 3.4, "kinetic_energy_and_motion": "O 39%, Sr 39%, Cu 22%"}, {"frequency_cm-1": 135, "symmetry": "B3g", "allowed_in": "Raman", "gruneisen_parameter": -0.5, "slope_cm-1_per_GPa": -0.8, "kinetic_energy_and_motion": "Cu 94%"}, {"frequency_cm-1": 151, "symmetry": "B3u", "allowed_in": "infrared", "gruneisen_parameter": 1.5, "slope_cm-1_per_GPa": 2.5, "kinetic_energy_and_motion": "Sr 65%, Cu 29%"}, {"frequency_cm-1": 165, "symmetry": "B1u", "allowed_in": "infrared", "gruneisen_parameter": 4.0, "slope_cm-1_per_GPa": 7.3, "kinetic_energy_and_motion": "O 63%, Sr 26%"}, {"frequency_cm-1": 170, "symmetry": "B2u", "allowed_in": "infrared", "gruneisen_parameter": 2.09, "slope_cm-1_per_GPa": 4.0, "kinetic_energy_and_motion": "Sr 67%, Cu 25%"}, {"frequency_cm-1": 209, "symmetry": "B3g", "allowed_in": "Raman", "gruneisen_parameter": 0.69, "slope_cm-1_per_GPa": 1.6, "kinetic_energy_and_motion": "O 94%"}, {"frequency_cm-1": 225, "symmetry": "B1g", "allowed_in": "Raman", "gruneisen_parameter": 0.39, "slope_cm-1_per_GPa": 1.0, "kinetic_energy_and_motion": "Cu 91%"}, {"frequency_cm-1": 272, "symmetry": "B1u", "allowed_in": "infrared", "gruneisen_parameter": 0.5, "slope_cm-1_per_GPa": 1.5, "kinetic_energy_and_motion": "O 80%, Cu 18%"}, {"frequency_cm-1": 308, "symmetry": "B3u", "allowed_in": "infrared", "gruneisen_parameter": 1.83, "slope_cm-1_per_GPa": 6.3, "kinetic_energy_and_motion": "O 93%"}, {"frequency_cm-1": 309, "symmetry": "Ag", "allowed_in": "Raman", "gruneisen_parameter": 0.53, "slope_cm-1_per_GPa": 1.8, "kinetic_energy_and_motion": "Cu 92%"}, {"frequency_cm-1": 499, "symmetry": "B3u", "allowed_in": "infrared", "gruneisen_parameter": 1.27, "slope_cm-1_per_GPa": 7.1, "kinetic_energy_and_motion": "O 82%, Cu 18%; stretches Cu–O"}, {"frequency_cm-1": 526, "symmetry": "B2u", "allowed_in": "infrared", "gruneisen_parameter": 0.73, "slope_cm-1_per_GPa": 4.3, "kinetic_energy_and_motion": "O 82%, Cu 18%; stretches Cu–O"}, {"frequency_cm-1": 542, "symmetry": "Ag", "allowed_in": "Raman", "gruneisen_parameter": 0.85, "slope_cm-1_per_GPa": 5.2, "kinetic_energy_and_motion": "O 92%; stretches Cu–O"}, {"frequency_cm-1": 550, "symmetry": "B1g", "allowed_in": "Raman", "gruneisen_parameter": 1.07, "slope_cm-1_per_GPa": 6.6, "kinetic_energy_and_motion": "O 91%; stretches Cu–O"}, {"frequency_cm-1": 601, "symmetry": "B2u", "allowed_in": "infrared", "gruneisen_parameter": 0.6, "slope_cm-1_per_GPa": 4.0, "kinetic_energy_and_motion": "O 92%; stretches Cu–O"}], "bulk_modulus_GPa": 90, "percent_change_of_axes_for_1_percent_of_volume": {"a": 0.18, "b": 0.11, "c": 0.71}}, "ground_state": {"method": "r²SCAN", "program": "dft", "energy_above_hull_meV_per_atom": 8, "magnetic_order": "antiferromagnetic"}, "notes_on_the_results": {"notes": ["A separate calculation of its harmonic spectrum, by frozen waves, found no imaginary mode at its own wavevectors.", "The remaining notes are on the crystal's structure and ground state.", "Without a U, the gap in r²SCAN of a compound with moments on an open d shell can be several times too narrow."]}, "run_times": {"this_property": ["r²SCAN relaxation in a fixed cell, 7 runs (12 atoms, 245 k-points, spin-polarised): from 14 s (1 step) to 22 s (3 steps) on 16 vCPUs (AMD EPYC), summing to 2.0 min.", "r²SCAN finite-difference Γ-point phonons with their ground state, 3 runs (12 atoms, 147 k-points, spin-polarised): 1.7 to 1.9 min each on 16 vCPUs (AMD EPYC), summing to 5.3 min.", "Together these used 2.0 vCPU-hours."]}}